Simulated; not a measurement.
{"material": "Al₀.₈₁₂₅Ga₀.₁₈₇₅N/In₀.₁₈₇₅Al₀.₈₁₂₅N on GaN(0001)", "family": "junctions of wurtzite nitrides and oxides", "design": {"substrate": "GaN", "face": "0001", "first": "Al0.8125Ga0.1875N", "second": "In0.1875Al0.8125N"}, "junction": "Al₀.₈₁₂₅Ga₀.₁₈₇₅N/In₀.₁₈₇₅Al₀.₈₁₂₅N on GaN(0001)", "substrate": "GaN", "face": "0001", "method": "VASP 6.6.1, with our DFT code for larger cells. Each layer is strained to the substrate's lattice and relaxed in r²SCAN+rVV10. Its band edges are HSE06's, plus the shift that spin–orbit coupling gives the valence edge in r²SCAN. A superlattice of the two, relaxed in r²SCAN, lines them up. An alloy's conduction edge is the centre of its lowest unfolded valley. For the second layer, our DFT code then relaxed the small cell and several random ones of 256 atoms in r²SCAN+rVV10, under the same strain, and calculated their levels in HSE06. The random cells' mean edges take the place of the small cell's. They are lined up with that cell by the mean potential at their atoms. The two programs' energies are matched at the small cell's highest filled and lowest empty levels, and our DFT code's unfolded weights are scaled to match VASP's in the small cell. The superlattice, the spin–orbit shift and the structures that are shown are the small cell's.", "check_against_measurements": {"summary": "Against ten measured wurtzite junctions, all with GaN or ZnO as one side, changes in the barrier for holes were worse than predicting none. That comes from ScAlN on GaN, which missed a second-hand value (Jin et al., 2020, as quoted by Lonergan et al., 2026) by 0.79 eV. Our DFT code gives the same barrier within 0.01, and the cause is unchecked. Scandium was left out of these rules after that was seen. The other nine missed by 0.07 on average, where their measured barriers average only 0.11 and none is over 0.25, so they miss the bar too. Of four barriers for electrons, two came out at about half the measured value, and one at over twice it. Larger barriers are unchecked, and the gaps weren't scored.", "properties": {"barrier for electrons": {"bar": "missed, with only four measured junctions against the six needed, which were 0.18 eV off on barriers that average 0.33", "least_change_taken_as_resolved": "0.35 eV"}, "barrier for holes": {"bar": "missed, with an error in a change of 0.25 eV, or 0.09 without one junction with scandium, where predicting no change has 0.17 and the bar is half of that", "least_change_taken_as_resolved": "0.35 eV"}}, "failed": {"barrier for holes, counting one junction with scandium, which was then left out of the family": "an error in a change of 0.25 eV, against a bar of 0.09 and 0.17 for predicting no change"}}, "limits": "The atoms are at rest and the interfaces abrupt. Each layer is taken as coherent and uniform, whether or not it could be grown so. This method's gaps are mostly too small, by up to about 0.3 eV in cubic III–V compounds, 0.5 in cubic II–VI ones and 0.9 in ZnO, so it can close a narrow gap that is really open. On this polar face the layers' polarisation gives them fields. The barriers are the steps at the interfaces, without those. In the second layer, the small cell lines indium up in a chain, which tends to lift and split its top valence levels. That is why the edges are from larger cells. The splitting and the structures that are shown, the superlattice's too, have the chain, and aren't the random alloy's. The random cells' standard errors are only from the scatter between them, and their edges aren't known to have converged with their size. In the second layer, the highest level of some random cells is a tail state with little of Γ's weight, and their band itself lies lower. The alloy of the first layer has only its small cell. An alloy's small cell can split its top valence bands without any strain, which lifts its valence edge. The small cell also mixes the valleys, so the conduction edge can lie 0.3 eV or more above the cell's lowest level, and is then uncertain by about 0.1. The line-up is the mean over two cuts of the alloy's cell, of which the first is shown. The check against measurements was made without the larger cells, so it doesn't test that step.", "definition": "A barrier is the step in energy that a carrier meets in passing from the first layer into the second, as the mean of the superlattice's two interfaces. For electrons it is the second layer's conduction edge less the first's, and for holes the first layer's valence edge less the second's.", "barriers_eV": {"HSE06": {"electrons": -0.741, "holes": -0.024}, "HSE06 with spin–orbit coupling": {"electrons": -0.741, "holes": -0.021}}, "alignment_as_calculated": "of type I, with both carriers in the second layer, though its smaller barrier is near enough to zero for the method's error to change the type", "fields_along_0001_in_the_superlattices_layers_MV_per_cm": [3.2, -2.3], "first_layer": {"material": "Al0.8125Ga0.1875N", "cell": "one special quasirandom structure of 32 atoms", "unstrained_a_by_Vegards_law_A": 3.117, "mean_strain_in_plane_percent": 2.09, "strain_along_growth_axis_percent": -1.05, "mean_tensile_stress_in_plane_GPa": 9.5, "mean_bond_lengths_A": {"Al–N": 1.911, "Ga–N": 1.961}, "band_gap_eV": {"HSE06": 4.669, "HSE06 with spin–orbit coupling": 4.669}, "HSE06_valleys_above_conduction_edge_eV": {"Γ": [0.0], "U": [1.28, 1.28, 1.28], "K": [1.68], "M": [1.86, 1.84, 1.84]}, "r2SCAN_splitting_of_top_two_valence_bands_by_strain_and_the_cells_low_symmetry_eV": 0.311, "structure_before_relaxing": {"cell_A": [[6.364, 0.0, 0.0], [-3.182, 5.511, 0.0], [0.0, 0.0, 9.897]], "symbols": ["Al", "N", "Al", "N", "Al", "N", "Al", "N", "Al", "N", "Al", "N", "Al", "N", "Ga", "N", "Ga", "N", "Al", "N", "Al", "N", "Al", "N", "Ga", "N", "Al", "N", "Al", "N", "Al", "N"], "positions_A": [[0.0, 1.837, 1.237], [0.0, 1.837, 3.093], [1.591, 0.919, 3.711], [1.591, 0.919, 0.619], [0.0, 1.837, 6.185], [0.0, 1.837, 8.041], [1.591, 0.919, 8.66], [1.591, 0.919, 5.567], [-1.591, 4.593, 1.237], [-1.591, 4.593, 3.093], [0.0, 3.674, 3.711], [0.0, 3.674, 0.619], [-1.591, 4.593, 6.185], [-1.591, 4.593, 8.041], [0.0, 3.674, 8.66], [0.0, 3.674, 5.567], [3.182, 1.837, 1.237], [3.182, 1.837, 3.093], [4.773, 0.919, 3.711], [4.773, 0.919, 0.619], [3.182, 1.837, 6.185], [3.182, 1.837, 8.041], [4.773, 0.919, 8.66], [4.773, 0.919, 5.567], [1.591, 4.593, 1.237], [1.591, 4.593, 3.093], [3.182, 3.674, 3.711], [3.182, 3.674, 0.619], [1.591, 4.593, 6.185], [1.591, 4.593, 8.041], [3.182, 3.674, 8.66], [3.182, 3.674, 5.567]]}, "structure_after_relaxing": {"cell_A": [[6.364, 0.0, 0.0], [-3.182, 5.511, 0.0], [0.0, 0.0, 9.915]], "symbols": ["Al", "N", "Al", "N", "Al", "N", "Al", "N", "Al", "N", "Al", "N", "Al", "N", "Ga", "N", "Ga", "N", "Al", "N", "Al", "N", "Al", "N", "Ga", "N", "Al", "N", "Al", "N", "Al", "N"], "positions_A": [[0.001, 1.831, 1.225], [-0.001, 1.833, 3.133], [1.588, 0.917, 3.703], [1.556, 0.898, 0.632], [0.002, 1.836, 6.159], [0.003, 1.798, 8.053], [1.588, 0.917, 8.637], [1.591, 0.918, 5.602], [-1.595, 4.597, 1.225], [-1.595, 4.594, 3.133], [-0.005, 3.671, 3.698], [-0.034, 3.655, 0.688], [-1.592, 4.595, 6.159], [-1.624, 4.615, 8.053], [-0.003, 3.673, 8.639], [-0.003, 3.672, 5.603], [3.183, 1.838, 1.214], [3.183, 1.838, 3.181], [4.776, 0.922, 3.715], [4.809, 0.94, 0.608], [3.18, 1.836, 6.167], [3.178, 1.835, 8.076], [4.775, 0.92, 8.623], [4.773, 0.922, 5.612], [1.598, 4.597, 1.225], [1.594, 4.595, 3.19], [3.187, 3.675, 3.715], [3.218, 3.695, 0.608], [1.591, 4.593, 6.155], [1.622, 4.611, 8.055], [3.184, 3.675, 8.623], [3.185, 3.672, 5.612]]}}, "second_layer": {"material": "In0.1875Al0.8125N", "cell": "one special quasirandom structure of 32 atoms, and 12 random cells of 256 for its edges", "unstrained_a_by_Vegards_law_A": 3.184, "mean_strain_in_plane_percent": -0.06, "strain_along_growth_axis_percent": 0.4, "mean_tensile_stress_in_plane_GPa": 0.3, "mean_bond_lengths_A": {"Al–N": 1.908, "In–N": 2.101}, "band_gap_eV": {"HSE06": 3.904, "HSE06 with spin–orbit coupling": 3.908}, "standard_errors_of_the_random_cells_mean_eV": {"valence_edge": 0.02, "conduction_edge": 0.005, "gap": 0.024}, "small_cells_HSE06_valleys_above_its_own_conduction_edge_eV": {"Γ": [0.0], "U": [1.66, 1.71, 1.66], "K": [2.11], "M": [2.46, 2.54, 2.46]}, "small_cells_r2SCAN_splitting_of_top_two_valence_bands_by_strain_and_its_low_symmetry_eV": 0.318, "small_cells_own_highest_level_above_the_valence_edge_eV": 0.244, "structure_before_relaxing": {"cell_A": [[6.364, 0.0, 0.0], [-3.182, 5.511, 0.0], [0.0, 0.0, 10.224]], "symbols": ["In", "N", "Al", "N", "Al", "N", "Al", "N", "Al", "N", "Al", "N", "Al", "N", "Al", "N", "In", "N", "Al", "N", "Al", "N", "Al", "N", "Al", "N", "In", "N", "Al", "N", "Al", "N"], "positions_A": [[0.0, 1.837, 1.278], [0.0, 1.837, 3.195], [1.591, 0.919, 3.834], [1.591, 0.919, 0.639], [0.0, 1.837, 6.39], [0.0, 1.837, 8.307], [1.591, 0.919, 8.946], [1.591, 0.919, 5.751], [-1.591, 4.593, 1.278], [-1.591, 4.593, 3.195], [0.0, 3.674, 3.834], [0.0, 3.674, 0.639], [-1.591, 4.593, 6.39], [-1.591, 4.593, 8.307], [0.0, 3.674, 8.946], [0.0, 3.674, 5.751], [3.182, 1.837, 1.278], [3.182, 1.837, 3.195], [4.773, 0.919, 3.834], [4.773, 0.919, 0.639], [3.182, 1.837, 6.39], [3.182, 1.837, 8.307], [4.773, 0.919, 8.946], [4.773, 0.919, 5.751], [1.591, 4.593, 1.278], [1.591, 4.593, 3.195], [3.182, 3.674, 3.834], [3.182, 3.674, 0.639], [1.591, 4.593, 6.39], [1.591, 4.593, 8.307], [3.182, 3.674, 8.946], [3.182, 3.674, 5.751]]}, "structure_after_relaxing": {"cell_A": [[6.364, 0.0, 0.0], [-3.182, 5.511, 0.0], [0.0, 0.0, 10.261]], "symbols": ["In", "N", "Al", "N", "Al", "N", "Al", "N", "Al", "N", "Al", "N", "Al", "N", "Al", "N", "In", "N", "Al", "N", "Al", "N", "Al", "N", "Al", "N", "In", "N", "Al", "N", "Al", "N"], "positions_A": [[-0.0, 1.834, 1.306], [-0.0, 1.836, 3.461], [1.603, 0.891, 3.937], [1.574, 0.777, 0.466], [-0.0, 1.843, 6.389], [-0.0, 1.852, 8.305], [1.583, 0.904, 8.876], [1.594, 0.895, 5.847], [-1.572, 4.61, 1.198], [-1.461, 4.681, 3.131], [0.0, 3.717, 3.866], [0.0, 3.8, 0.558], [-1.576, 4.587, 6.458], [-1.58, 4.581, 8.331], [0.0, 3.685, 8.922], [-0.0, 3.694, 5.791], [3.182, 1.816, 1.251], [3.182, 1.692, 3.383], [4.761, 0.891, 3.937], [4.79, 0.777, 0.466], [3.182, 1.82, 6.452], [3.182, 1.837, 8.354], [4.781, 0.904, 8.876], [4.77, 0.895, 5.847], [1.572, 4.61, 1.198], [1.461, 4.681, 3.131], [3.182, 3.719, 3.877], [3.182, 3.816, 0.589], [1.576, 4.587, 6.458], [1.58, 4.581, 8.331], [3.182, 3.694, 8.915], [3.182, 3.674, 6.004]]}}, "superlattice_before_relaxing": {"cell_A": [[6.364, 0.0, 0.0], [-3.182, 5.511, 0.0], [0.0, 0.0, 30.263]], "symbols": ["Al", "N", "Al", "N", "Al", "N", "Al", "N", "Al", "N", "Al", "N", "Al", "N", "Ga", "N", "Ga", "N", "Al", "N", "Al", "N", "Al", "N", "Ga", "N", "Al", "N", "Al", "N", "Al", "N", "Al", "N", "Al", "N", "Al", "N", "Al", "N", "Ga", "N", "Al", "N", "Ga", "N", "Al", "N", "In", "N", "Al", "N", "Al", "N", "Al", "N", "Al", "N", "Al", "N", "Al", "N", "Al", "N", "In", "N", "Al", "N", "Al", "N", "Al", "N", "Al", "N", "In", "N", "Al", "N", "Al", "N", "In", "N", "Al", "N", "Al", "N", "Al", "N", "In", "N", "Al", "N", "Al", "N", "In", "N"], "positions_A": [[0.001, 1.831, 1.225], [-0.001, 1.833, 3.133], [1.588, 0.917, 3.703], [1.556, 0.898, 0.632], [0.002, 1.836, 6.159], [0.003, 1.798, 8.053], [1.588, 0.917, 8.637], [1.591, 0.918, 5.602], [-1.595, 4.597, 1.225], [-1.595, 4.594, 3.133], [-0.005, 3.671, 3.698], [-0.034, 3.655, 0.688], [-1.592, 4.595, 6.159], [-1.624, 4.615, 8.053], [-0.003, 3.673, 8.639], [-0.003, 3.672, 5.603], [3.183, 1.838, 1.214], [3.183, 1.838, 3.181], [4.776, 0.922, 3.715], [4.809, 0.94, 0.608], [3.18, 1.836, 6.167], [3.178, 1.835, 8.076], [4.775, 0.92, 8.623], [4.773, 0.922, 5.612], [1.598, 4.597, 1.225], [1.594, 4.595, 3.19], [3.187, 3.675, 3.715], [3.218, 3.695, 0.608], [1.591, 4.593, 6.155], [1.622, 4.611, 8.055], [3.184, 3.675, 8.623], [3.185, 3.672, 5.612], [0.001, 1.831, 11.139], [-0.001, 1.833, 13.048], [1.588, 0.917, 13.618], [1.556, 0.898, 10.546], [-1.595, 4.597, 11.139], [-1.595, 4.594, 13.048], [-0.005, 3.671, 13.612], [-0.034, 3.655, 10.603], [3.183, 1.838, 11.128], [3.183, 1.838, 13.095], [4.776, 0.922, 13.629], [4.809, 0.94, 10.523], [1.598, 4.597, 11.14], [1.594, 4.595, 13.105], [3.187, 3.675, 13.629], [3.218, 3.695, 10.523], [-0.0, 1.834, 16.178], [-0.0, 1.836, 18.333], [1.603, 0.891, 18.809], [1.574, 0.777, 15.338], [0.0, 1.843, 21.261], [-0.0, 1.852, 23.177], [1.583, 0.904, 23.748], [1.594, 0.895, 20.719], [-1.572, 4.61, 16.07], [-1.461, 4.681, 18.003], [-0.0, 3.717, 18.738], [0.0, 3.8, 15.429], [-1.576, 4.587, 21.33], [-1.58, 4.581, 23.203], [0.0, 3.685, 23.794], [0.0, 3.694, 20.663], [3.182, 1.816, 16.123], [3.182, 1.692, 18.255], [4.761, 0.891, 18.809], [4.79, 0.777, 15.338], [3.182, 1.82, 21.324], [3.182, 1.837, 23.226], [4.781, 0.904, 23.748], [4.77, 0.895, 20.719], [1.572, 4.61, 16.07], [1.461, 4.681, 18.003], [3.182, 3.719, 18.749], [3.182, 3.816, 15.461], [1.576, 4.587, 21.33], [1.58, 4.581, 23.203], [3.182, 3.694, 23.787], [3.182, 3.674, 20.876], [-0.0, 1.834, 26.439], [-0.0, 1.836, 28.594], [1.603, 0.891, 29.069], [1.574, 0.777, 25.599], [-1.572, 4.61, 26.331], [-1.461, 4.681, 28.264], [-0.0, 3.717, 28.999], [0.0, 3.8, 25.69], [3.182, 1.816, 26.384], [3.182, 1.692, 28.516], [4.761, 0.891, 29.069], [4.79, 0.777, 25.599], [1.572, 4.61, 26.331], [1.461, 4.681, 28.264], [3.182, 3.719, 29.01], [3.182, 3.816, 25.722]]}, "superlattice_after_relaxing": {"cell_A": [[6.364, 0.0, 0.0], [-3.182, 5.511, 0.0], [0.0, 0.0, 30.263]], "symbols": ["Al", "N", "Al", "N", "Al", "N", "Al", "N", "Al", "N", "Al", "N", "Al", "N", "Ga", "N", "Ga", "N", "Al", "N", "Al", "N", "Al", "N", "Ga", "N", "Al", "N", "Al", "N", "Al", "N", "Al", "N", "Al", "N", "Al", "N", "Al", "N", "Ga", "N", "Al", "N", "Ga", "N", "Al", "N", "In", "N", "Al", "N", "Al", "N", "Al", "N", "Al", "N", "Al", "N", "Al", "N", "Al", "N", "In", "N", "Al", "N", "Al", "N", "Al", "N", "Al", "N", "In", "N", "Al", "N", "Al", "N", "In", "N", "Al", "N", "Al", "N", "Al", "N", "In", "N", "Al", "N", "Al", "N", "In", "N"], "positions_A": [[-0.001, 1.833, 1.203], [0.002, 1.838, 3.12], [1.587, 0.917, 3.724], [1.553, 0.867, 0.646], [0.005, 1.831, 6.178], [0.006, 1.795, 8.055], [1.593, 0.919, 8.633], [1.589, 0.92, 5.608], [-1.573, 4.591, 1.289], [-1.572, 4.593, 3.174], [-0.001, 3.662, 3.741], [-0.042, 3.667, 0.608], [-1.592, 4.595, 6.162], [-1.622, 4.618, 8.043], [-0.0, 3.674, 8.626], [-0.0, 3.665, 5.624], [3.181, 1.8, 1.257], [3.185, 1.821, 3.208], [4.783, 0.923, 3.735], [4.807, 0.908, 0.626], [3.183, 1.835, 6.169], [3.181, 1.834, 8.065], [4.775, 0.921, 8.62], [4.78, 0.923, 5.618], [1.566, 4.588, 1.289], [1.582, 4.592, 3.231], [3.192, 3.669, 3.718], [3.216, 3.691, 0.815], [1.597, 4.592, 6.159], [1.626, 4.614, 8.046], [3.187, 3.675, 8.607], [3.188, 3.67, 5.61], [0.003, 1.841, 11.116], [0.001, 1.85, 13.014], [1.582, 0.904, 13.552], [1.561, 0.903, 10.532], [-1.595, 4.593, 11.106], [-1.596, 4.586, 12.992], [-0.004, 3.693, 13.579], [-0.032, 3.657, 10.57], [3.186, 1.851, 11.12], [3.184, 1.858, 13.085], [4.785, 0.91, 13.564], [4.809, 0.944, 10.51], [1.603, 4.591, 11.106], [1.598, 4.587, 13.047], [3.189, 3.708, 13.623], [3.222, 3.696, 10.489], [0.003, 1.842, 16.216], [-0.0, 1.838, 18.371], [1.602, 0.895, 18.838], [1.574, 0.774, 15.399], [-0.002, 1.845, 21.265], [-0.002, 1.854, 23.175], [1.582, 0.904, 23.727], [1.592, 0.897, 20.74], [-1.568, 4.613, 16.127], [-1.457, 4.684, 18.05], [-0.0, 3.717, 18.771], [-0.002, 3.809, 15.479], [-1.579, 4.587, 21.332], [-1.582, 4.582, 23.199], [-0.002, 3.688, 23.774], [-0.001, 3.695, 20.685], [3.18, 1.817, 16.168], [3.181, 1.694, 18.298], [4.761, 0.894, 18.835], [4.791, 0.779, 15.409], [3.181, 1.822, 21.325], [3.181, 1.839, 23.221], [4.778, 0.904, 23.73], [4.77, 0.897, 20.738], [1.568, 4.613, 16.122], [1.456, 4.683, 18.047], [3.181, 3.723, 18.766], [3.185, 3.823, 15.543], [1.576, 4.587, 21.332], [1.578, 4.583, 23.199], [3.18, 3.696, 23.767], [3.181, 3.676, 20.89], [-0.001, 1.838, 26.389], [-0.001, 1.837, 28.538], [1.595, 0.886, 29.005], [1.572, 0.775, 25.573], [-1.575, 4.61, 26.292], [-1.463, 4.678, 28.217], [-0.008, 3.712, 28.944], [-0.002, 3.804, 25.664], [3.178, 1.818, 26.341], [3.176, 1.691, 28.474], [4.762, 0.891, 28.997], [4.786, 0.776, 25.578], [1.569, 4.609, 26.295], [1.455, 4.675, 28.226], [3.18, 3.719, 28.955], [3.179, 3.819, 25.698]]}, "run_times": ["r²SCAN+rVV10 relaxation of the 32-atom cell in our DFT code (32 atoms): 11 s on 16 vCPUs (AMD EPYC).", "HSE06 levels of the 32-atom cell in our DFT code (32 atoms): 21 s on 16 vCPUs (AMD EPYC).", "r²SCAN+rVV10 relaxation of a random cell of 256 atoms in our DFT code, 12 runs (256 atoms): 112 to 418 s each on 32 vCPUs (AMD EPYC, Intel Xeon).", "HSE06 levels of a random cell of 256 atoms in our DFT code, 12 runs (256 atoms): 11 to 21 s each on one H200."]}